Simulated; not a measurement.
{"material": "amorphous Al₀.₅Sc₀.₅O₁.₀₉N₀.₂₇ on GaN", "family": "amorphous insulators on GaN and silicon carbide", "design": {"channel": "GaN", "host": "Al", "guest": "Sc", "share": 0.5, "nitrogen": 0.2}, "what": "one periodic stack of amorphous Al₀.₅Sc₀.₅O₁.₀₉N₀.₂₇ and GaN(0001), with two interfaces", "formula": "Al26Ga120Sc26H18N136O63", "method": "Quenched from the melt with the learned potential PET-MAD, and partly relaxed in r²SCAN with the channel's inner planes held. The barriers use this stack's line-up, HSE06 edges for the channel, and dielectric-dependent PBE0 edges for the vibrating glass. The channel is two mirrored halves, whose backs are capped with hydrogen and face each other across a gap.", "check_against_measurements": {"summary": "Barriers for holes were compared with 18 photoemission values from three groups, mostly of simple oxides on GaN. A change of insulator within one group's values was 0.63 eV off, against 1.03 eV for predicting no change, but among the metal oxides alone it was hardly better than predicting no change. Barriers for electrons failed the same check (1.6 eV off, no better than no change), and oxynitrides, the interface's own dipole and the other properties are unchecked.", "properties": {"barrier for holes": {"bar": "missed, with an error in a change of 0.63 eV, where 0.5 was allowed and predicting no change gives 1.03", "least_change_taken_as_resolved": "0.65 eV"}}, "failed": {"barrier for electrons": "an error in a change of 1.63 eV, against a bar of 0.50 and 1.60 for predicting no change"}}, "known_limit": "Against 12 measured cases on GaN and SiC, ten of this method's conduction edges were within about 0.8 eV, as often high as low. MgO's was about 3 eV too low, and that of an oxide of Al and Ti 1.5 eV too high. So a change in the barrier for electrons between insulators was no better than predicting none.", "caveats": ["By our own rule, a cell is partly crystallised if its cations' strongest Bragg peak is over half a perfect crystal's. Glassy ones have 0.15 to 0.4 of it, and some lie between.", "The hybrid's gaps of these glasses can miss those of real films by about 2 eV either way. Silica's is 9.9 eV against a measured 8.9 (Afanas'ev and Stesmans, 2000), and MgO's barriers on GaN are 2.3 eV for holes and 0.1 for electrons, against a measured 1.2 and 2.8 (Supardan and colleagues, 2019)."], "against_photoemission": "This very pair wasn't compared. In the check's Al₂O₃ on GaN, the insulator's conduction edge over the channel's valence edge is 0.13 eV above the median of 3 series of measurements (whose values span 0.8 eV), and the barrier for holes is within 0.1 eV of the median of 2 series of measurements (whose values span 0.8 eV). In the check's Al₀.₆₄Ti₀.₃₆O₁.₆₈ on GaN, the insulator's conduction edge over the channel's valence edge is 1.55 eV above one group's measured value, and the barrier for holes is 0.66 eV above one group's measured value. Nitrogen moves the valence edge, and this design may miss by another amount.", "quench_ps": 13.8, "partly_crystallised": false, "strongest_bragg_peak_of_the_cations": 0.279, "barriers_ev": {"electrons": 1.429, "holes": 0.459}, "r2scan_gap_at_one_k_point_ev": 1.614, "largest_force_left_ev_angstrom": 0.045, "structure_from_learned_potential": {"lattice_angstrom": [[9.567, 5.524, 0.0], [-9.567, 5.524, 0.0], [0.0, 0.0, 45.904]], "sites_fractional": [["Ga", 0.9997, 0.4995, 0.6093], ["Ga", 0.1642, 0.8319, 0.613], ["Ga", 0.9947, 0.9935, 0.6074], ["Ga", 0.1644, 0.3272, 0.6107], ["Ga", 0.3294, 0.6637, 0.6106], ["Ga", 0.3304, 0.1607, 0.6108], ["Ga", 0.4996, 0.4996, 0.6124], ["Ga", 0.6608, 0.8264, 0.6121], ["Ga", 0.4989, 0.9952, 0.6116], ["Ga", 0.669, 0.331, 0.6152], ["Ga", 0.8284, 0.6646, 0.6085], ["Ga", 0.8364, 0.1629, 0.6162], ["N", 0.1644, 0.6677, 0.5964], ["N", 0.332, 0.9956, 0.5977], ["N", 0.1648, 0.1613, 0.5961], ["N", 0.3321, 0.4952, 0.5971], ["N", 0.498, 0.8298, 0.5966], ["N", 0.5017, 0.3309, 0.5998], ["N", 0.6621, 0.6617, 0.5964], ["N", 0.8274, 0.9971, 0.5972], ["N", 0.6693, 0.1658, 0.6002], ["N", 0.8289, 0.496, 0.5978], ["N", 0.9984, 0.8284, 0.5961], ["N", 0.9966, 0.3295, 0.5978], ["Ga", 0.1668, 0.6675, 0.5544], ["Ga", 0.333, 0.9988, 0.555], ["Ga", 0.167, 0.1667, 0.554], ["Ga", 0.3336, 0.4997, 0.5548], ["Ga", 0.5, 0.833, 0.5547], ["Ga", 0.5011, 0.3335, 0.5558], ["Ga", 0.6653, 0.6663, 0.5542], ["Ga", 0.8314, 0.0003, 0.5549], ["Ga", 0.6679, 0.1668, 0.5563], ["Ga", 0.8321, 0.4986, 0.5547], ["Ga", 0.0006, 0.8327, 0.5539], ["Ga", 0.999, 0.3319, 0.555], ["N", 0.0, 0.5, 0.5407], ["N", 0.1667, 0.8333, 0.5407], ["N", 0.0, 0.0, 0.5407], ["N", 0.1667, 0.3333, 0.5407], ["N", 0.3333, 0.6667, 0.5407], ["N", 0.3333, 0.1667, 0.5407], ["N", 0.5, 0.5, 0.5407], ["N", 0.6667, 0.8333, 0.5407], ["N", 0.5, 0.0, 0.5407], ["N", 0.6667, 0.3333, 0.5407], ["N", 0.8333, 0.6667, 0.5407], ["N", 0.8333, 0.1667, 0.5407], ["Ga", 0.0, 0.5, 0.4981], ["Ga", 0.1667, 0.8333, 0.4981], ["Ga", 0.0, 0.0, 0.4981], ["Ga", 0.1667, 0.3333, 0.4981], ["Ga", 0.3333, 0.6667, 0.4981], ["Ga", 0.3333, 0.1667, 0.4981], ["Ga", 0.5, 0.5, 0.4981], ["Ga", 0.6667, 0.8333, 0.4981], ["Ga", 0.5, 0.0, 0.4981], ["Ga", 0.6667, 0.3333, 0.4981], ["Ga", 0.8333, 0.6667, 0.4981], ["Ga", 0.8333, 0.1667, 0.4981], ["N", 0.1667, 0.6667, 0.4841], ["N", 0.3333, 1.0, 0.4841], ["N", 0.1667, 0.1667, 0.4841], ["N", 0.3333, 0.5, 0.4841], ["N", 0.5, 0.8333, 0.4841], ["N", 0.5, 0.3333, 0.4841], ["N", 0.6667, 0.6667, 0.4841], ["N", 0.8333, 1.0, 0.4841], ["N", 0.6667, 0.1667, 0.4841], ["N", 0.8333, 0.5, 0.4841], ["N", 0.0, 0.8333, 0.4841], ["N", 1.0, 0.3333, 0.4841], ["Ga", 0.1667, 0.6667, 0.4415], ["Ga", 0.3333, 1.0, 0.4415], ["Ga", 0.1667, 0.1667, 0.4415], ["Ga", 0.3333, 0.5, 0.4415], ["Ga", 0.5, 0.8333, 0.4415], ["Ga", 0.5, 0.3333, 0.4415], ["Ga", 0.6667, 0.6667, 0.4415], ["Ga", 0.8333, 1.0, 0.4415], ["Ga", 0.6667, 0.1667, 0.4415], ["Ga", 0.8333, 0.5, 0.4415], ["Ga", 0.0, 0.8333, 0.4415], ["Ga", 1.0, 0.3333, 0.4415], ["N", 0.0, 0.5, 0.4275], ["N", 0.1667, 0.8333, 0.4275], ["N", 0.0, 0.0, 0.4275], ["N", 0.1667, 0.3333, 0.4275], ["N", 0.3333, 0.6667, 0.4275], ["N", 0.3333, 0.1667, 0.4275], ["N", 0.5, 0.5, 0.4275], ["N", 0.6667, 0.8333, 0.4275], ["N", 0.5, 0.0, 0.4275], ["N", 0.6667, 0.3333, 0.4275], ["N", 0.8333, 0.6667, 0.4275], ["N", 0.8333, 0.1667, 0.4275], ["Ga", 0.0, 0.5, 0.3849], ["Ga", 0.1667, 0.8333, 0.3849], ["Ga", 0.0, 0.0, 0.3849], ["Ga", 0.1667, 0.3333, 0.3849], ["Ga", 0.3333, 0.6667, 0.3849], ["Ga", 0.3333, 0.1667, 0.3849], ["Ga", 0.5, 0.5, 0.3849], ["Ga", 0.6667, 0.8333, 0.3849], ["Ga", 0.5, 0.0, 0.3849], ["Ga", 0.6667, 0.3333, 0.3849], ["Ga", 0.8333, 0.6667, 0.3849], ["Ga", 0.8333, 0.1667, 0.3849], ["N", 0.1667, 0.6667, 0.371], ["N", 0.3333, 1.0, 0.371], ["N", 0.1667, 0.1667, 0.371], ["N", 0.3333, 0.5, 0.371], ["N", 0.5, 0.8333, 0.371], ["N", 0.5, 0.3333, 0.371], ["N", 0.6667, 0.6667, 0.371], ["N", 0.8333, 1.0, 0.371], ["N", 0.6667, 0.1667, 0.371], ["N", 0.8333, 0.5, 0.371], ["N", 0.0, 0.8333, 0.371], ["N", 1.0, 0.3333, 0.371], ["H", 0.3333, 1.0, 0.3487], ["H", 0.1667, 0.1667, 0.3487], ["H", 0.3333, 0.5, 0.3487], ["H", 0.5, 0.8333, 0.3487], ["H", 0.6667, 0.6667, 0.3487], ["H", 0.6667, 0.1667, 0.3487], ["H", 0.8333, 0.5, 0.3487], ["H", 0.0, 0.8333, 0.3487], ["H", 1.0, 0.3333, 0.3487], ["Ga", 0.0015, 0.5041, 0.9997], ["Ga", 0.164, 0.8313, 0.0012], ["Ga", 0.0007, 0.9993, 0.9989], ["Ga", 0.1682, 0.3358, 0.998], ["Ga", 0.3265, 0.6648, 0.9984], ["Ga", 0.3368, 0.1759, 0.999], ["Ga", 0.5045, 0.5061, 0.0021], ["Ga", 0.665, 0.8369, 0.0024], ["Ga", 0.4921, 0.0006, 0.9999], ["Ga", 0.6691, 0.3354, 0.0035], ["Ga", 0.8341, 0.6715, 0.9995], ["Ga", 0.833, 0.1684, 0.0009], ["N", 0.1659, 0.6662, 0.0147], ["N", 0.3283, 0.0033, 0.014], ["N", 0.1657, 0.1686, 0.013], ["N", 0.3342, 0.5029, 0.013], ["N", 0.4935, 0.8332, 0.0133], ["N", 0.503, 0.3384, 0.0153], ["N", 0.6692, 0.672, 0.0153], ["N", 0.8359, 0.0034, 0.0138], ["N", 0.6627, 0.1635, 0.0144], ["N", 0.8362, 0.5056, 0.0141], ["N", 0.9996, 0.8355, 0.0144], ["N", 0.0018, 0.3363, 0.0133], ["Ga", 0.1668, 0.6666, 0.0568], ["Ga", 0.3328, 0.0009, 0.0564], ["Ga", 0.1666, 0.167, 0.0558], ["Ga", 0.333, 0.5005, 0.0562], ["Ga", 0.4982, 0.8328, 0.0563], ["Ga", 0.4998, 0.3336, 0.0573], ["Ga", 0.6677, 0.6672, 0.0572], ["Ga", 0.8346, 0.0007, 0.0566], ["Ga", 0.6659, 0.1654, 0.057], ["Ga", 0.8347, 0.5019, 0.0567], ["Ga", 0.0001, 0.834, 0.0566], ["Ga", 0.001, 0.3342, 0.0561], ["N", 0.0, 0.5, 0.0705], ["N", 0.1667, 0.8333, 0.0705], ["N", 0.0, 0.0, 0.0705], ["N", 0.1667, 0.3333, 0.0705], ["N", 0.3333, 0.6667, 0.0705], ["N", 0.3333, 0.1667, 0.0705], ["N", 0.5, 0.5, 0.0705], ["N", 0.6667, 0.8333, 0.0705], ["N", 0.5, 0.0, 0.0705], ["N", 0.6667, 0.3333, 0.0705], ["N", 0.8333, 0.6667, 0.0705], ["N", 0.8333, 0.1667, 0.0705], ["Ga", 0.0, 0.5, 0.1132], ["Ga", 0.1667, 0.8333, 0.1132], ["Ga", 0.0, 0.0, 0.1132], ["Ga", 0.1667, 0.3333, 0.1132], ["Ga", 0.3333, 0.6667, 0.1132], ["Ga", 0.3333, 0.1667, 0.1132], ["Ga", 0.5, 0.5, 0.1132], ["Ga", 0.6667, 0.8333, 0.1132], ["Ga", 0.5, 0.0, 0.1132], ["Ga", 0.6667, 0.3333, 0.1132], ["Ga", 0.8333, 0.6667, 0.1132], ["Ga", 0.8333, 0.1667, 0.1132], ["N", 0.1667, 0.6667, 0.1271], ["N", 0.3333, 1.0, 0.1271], ["N", 0.1667, 0.1667, 0.1271], ["N", 0.3333, 0.5, 0.1271], ["N", 0.5, 0.8333, 0.1271], ["N", 0.5, 0.3333, 0.1271], ["N", 0.6667, 0.6667, 0.1271], ["N", 0.8333, 1.0, 0.1271], ["N", 0.6667, 0.1667, 0.1271], ["N", 0.8333, 0.5, 0.1271], ["N", 0.0, 0.8333, 0.1271], ["N", 1.0, 0.3333, 0.1271], ["Ga", 0.1667, 0.6667, 0.1697], ["Ga", 0.3333, 1.0, 0.1697], ["Ga", 0.1667, 0.1667, 0.1697], ["Ga", 0.3333, 0.5, 0.1697], ["Ga", 0.5, 0.8333, 0.1697], ["Ga", 0.5, 0.3333, 0.1697], ["Ga", 0.6667, 0.6667, 0.1697], ["Ga", 0.8333, 1.0, 0.1697], ["Ga", 0.6667, 0.1667, 0.1697], ["Ga", 0.8333, 0.5, 0.1697], ["Ga", 0.0, 0.8333, 0.1697], ["Ga", 1.0, 0.3333, 0.1697], ["N", 0.0, 0.5, 0.1837], ["N", 0.1667, 0.8333, 0.1837], ["N", 0.0, 0.0, 0.1837], ["N", 0.1667, 0.3333, 0.1837], ["N", 0.3333, 0.6667, 0.1837], ["N", 0.3333, 0.1667, 0.1837], ["N", 0.5, 0.5, 0.1837], ["N", 0.6667, 0.8333, 0.1837], ["N", 0.5, 0.0, 0.1837], ["N", 0.6667, 0.3333, 0.1837], ["N", 0.8333, 0.6667, 0.1837], ["N", 0.8333, 0.1667, 0.1837], ["Ga", 0.0, 0.5, 0.2263], ["Ga", 0.1667, 0.8333, 0.2263], ["Ga", 0.0, 0.0, 0.2263], ["Ga", 0.1667, 0.3333, 0.2263], ["Ga", 0.3333, 0.6667, 0.2263], ["Ga", 0.3333, 0.1667, 0.2263], ["Ga", 0.5, 0.5, 0.2263], ["Ga", 0.6667, 0.8333, 0.2263], ["Ga", 0.5, 0.0, 0.2263], ["Ga", 0.6667, 0.3333, 0.2263], ["Ga", 0.8333, 0.6667, 0.2263], ["Ga", 0.8333, 0.1667, 0.2263], ["N", 0.1667, 0.6667, 0.2403], ["N", 0.3333, 1.0, 0.2403], ["N", 0.1667, 0.1667, 0.2403], ["N", 0.3333, 0.5, 0.2403], ["N", 0.5, 0.8333, 0.2403], ["N", 0.5, 0.3333, 0.2403], ["N", 0.6667, 0.6667, 0.2403], ["N", 0.8333, 1.0, 0.2403], ["N", 0.6667, 0.1667, 0.2403], ["N", 0.8333, 0.5, 0.2403], ["N", 0.0, 0.8333, 0.2403], ["N", 1.0, 0.3333, 0.2403], ["H", 0.3333, 1.0, 0.2625], ["H", 0.1667, 0.1667, 0.2625], ["H", 0.3333, 0.5, 0.2625], ["H", 0.5, 0.8333, 0.2625], ["H", 0.6667, 0.6667, 0.2625], ["H", 0.6667, 0.1667, 0.2625], ["H", 0.8333, 0.5, 0.2625], ["H", 0.0, 0.8333, 0.2625], ["H", 1.0, 0.3333, 0.2625], ["N", 0.1473, 0.8305, 0.6557], ["Sc", 0.1372, 0.6328, 0.8688], ["Sc", 0.2985, 0.9703, 0.8819], ["Al", 0.2005, 0.0055, 0.6731], ["Sc", 0.6396, 0.143, 0.8905], ["O", 0.4282, 0.6618, 0.755], ["O", 0.4138, 0.1976, 0.7513], ["O", 0.8913, 0.398, 0.8073], ["Sc", 0.7187, 0.43, 0.7644], ["O", 0.9013, 0.5946, 0.696], ["O", 0.7733, 0.8028, 0.9144], ["O", 0.2791, 0.3536, 0.7427], ["Al", 0.5869, 0.6174, 0.8452], ["O", 0.7167, 0.5795, 0.8585], ["Sc", 0.5071, 0.1324, 0.7191], ["O", 0.1899, 0.5911, 0.8294], ["O", 0.9754, 0.9744, 0.6481], ["Sc", 0.651, 0.968, 0.6746], ["Sc", 0.6751, 0.4607, 0.6871], ["O", 0.0614, 0.2886, 0.8498], ["O", 0.7904, 0.1604, 0.8611], ["O", 0.3038, 0.3349, 0.9056], ["O", 0.1358, 0.5066, 0.9055], ["O", 0.8318, 0.7039, 0.9596], ["O", 0.8235, 0.0171, 0.8161], ["Sc", 0.3301, 0.3277, 0.6725], ["N", 0.8528, 0.1524, 0.6593], ["Al", 0.5154, 0.8339, 0.7363], ["O", 0.9885, 0.4932, 0.9587], ["O", 0.1895, 0.6938, 0.72], ["O", 0.6971, 0.3457, 0.6573], ["Al", 0.5294, 0.1535, 0.8291], ["O", 0.6831, 0.3418, 0.9626], ["N", 0.3712, 0.2093, 0.9585], ["N", 0.4915, 0.7984, 0.698], ["O", 0.3134, 0.1508, 0.6512], ["O", 0.2943, 0.1401, 0.8646], ["O", 0.6663, 0.1124, 0.7045], ["Al", 0.9624, 0.7265, 0.7736], ["Al", 0.358, 0.0562, 0.9407], ["N", 0.6558, 0.7996, 0.653], ["Al", 0.5373, 0.9614, 0.782], ["N", 0.6547, 0.8977, 0.766], ["O", 0.7988, 0.5903, 0.7944], ["Al", 0.63, 0.8, 0.8954], ["O", 0.4964, 0.9756, 0.652], ["Sc", 0.1709, 0.175, 0.9328], ["N", 0.5896, 0.7694, 0.858], ["Sc", 0.6408, 0.687, 0.7695], ["O", 0.4921, 0.0185, 0.858], ["Al", 0.157, 0.2845, 0.7726], ["Sc", 0.6362, 0.9538, 0.8414], ["O", 0.7039, 0.3505, 0.7206], ["Al", 0.9851, 0.6644, 0.6626], ["O", 0.9898, 0.1582, 0.9121], ["Al", 0.4331, 0.3543, 0.736], ["O", 0.5462, 0.5207, 0.9619], ["O", 0.3503, 0.0305, 0.8086], ["Sc", 0.0059, 0.9803, 0.7313], ["Al", 0.1313, 0.6556, 0.9361], ["O", 0.4998, 0.6678, 0.9201], ["O", 0.1022, 0.7216, 0.7956], ["Sc", 0.2242, 0.2576, 0.8468], ["O", 0.47, 0.3211, 0.7006], ["Al", 0.0646, 0.5335, 0.7981], ["Sc", 0.2965, 0.4933, 0.9271], ["Al", 0.3717, 0.1743, 0.7883], ["O", 0.8621, 0.8247, 0.7697], ["Al", 0.0147, 0.1355, 0.6659], ["O", 0.1973, 0.8241, 0.8522], ["O", 0.0992, 0.8655, 0.7481], ["Sc", 0.4694, 0.3126, 0.8835], ["Al", 0.4719, 0.6573, 0.6705], ["O", 0.6322, 0.0979, 0.8078], ["Al", 0.8246, 0.8255, 0.6653], ["O", 0.9284, 0.5185, 0.8631], ["O", 0.8363, 0.6771, 0.6505], ["N", 0.5271, 0.5936, 0.8063], ["O", 0.0013, 0.9877, 0.9575], ["Sc", 0.4564, 0.8328, 0.9339], ["Al", 0.2517, 0.8689, 0.7345], ["N", 0.5573, 0.3131, 0.8036], ["O", 0.6588, 0.8358, 0.9624], ["Sc", 0.2535, 0.5239, 0.7342], ["O", 0.2899, 0.6514, 0.9574], ["O", 0.8254, 0.1794, 0.9606], ["Al", 0.46, 0.4075, 0.8111], ["O", 0.1867, 0.9843, 0.9222], ["O", 0.4437, 0.978, 0.9601], ["N", 0.1527, 0.3053, 0.6517], ["O", 0.4119, 0.8268, 0.8067], ["O", 0.8554, 0.8748, 0.7019], ["O", 0.1247, 0.1003, 0.693], ["Sc", 0.8885, 0.2181, 0.8231], ["Al", 0.0048, 0.5654, 0.7207], ["Sc", 0.767, 0.4626, 0.8304], ["O", 0.9941, 0.685, 0.9153], ["O", 0.0217, 0.423, 0.7067], ["N", 0.4351, 0.9467, 0.7486], ["O", 0.1259, 0.7882, 0.9621], ["Al", 0.8325, 0.3364, 0.9477], ["O", 0.3265, 0.4991, 0.694], ["Al", 0.8411, 0.9798, 0.7789], ["O", 0.1905, 0.3406, 0.958], ["Sc", 0.8159, 0.5465, 0.894], ["Sc", 0.335, 0.8213, 0.6743], ["N", 0.1614, 0.4643, 0.7768], ["Sc", 0.8171, 0.0109, 0.9346], ["Sc", 0.9727, 0.2973, 0.8883], ["O", 0.6163, 0.4359, 0.9135], ["O", 0.4611, 0.1297, 0.9087], ["O", 0.6177, 0.2874, 0.8587], ["N", 0.319, 0.6544, 0.6511], ["Al", 0.2588, 0.8417, 0.816], ["O", 0.281, 0.7897, 0.9098], ["O", 0.3046, 0.9809, 0.7017], ["Sc", 0.3519, 0.6196, 0.7993], ["O", 0.5926, 0.5023, 0.7477], ["O", 0.9328, 0.5655, 0.7544], ["Al", 0.5441, 0.3659, 0.9481], ["O", 0.003, 0.5199, 0.6501], ["Sc", 0.1526, 0.4755, 0.6688], ["Al", 0.6681, 0.6925, 0.9447], ["N", 0.2766, 0.2669, 0.8018], ["Sc", 0.8151, 0.2868, 0.6862], ["N", 0.0023, 0.1176, 0.7625], ["O", 0.4332, 0.4248, 0.8506], ["N", 0.6395, 0.965, 0.9094], ["O", 0.4993, 0.5037, 0.6544], ["Al", 0.0114, 0.829, 0.9406], ["O", 0.8148, 0.3231, 0.91]]}, "structure_after_r2scan": {"lattice_angstrom": [[9.567, 5.524, 0.0], [-9.567, 5.524, 0.0], [0.0, 0.0, 45.904]], "sites_fractional": [["Ga", 0.0023, 0.5005, 0.6092], ["Ga", 0.1672, 0.8335, 0.613], ["Ga", 0.9969, 0.9941, 0.6073], ["Ga", 0.1675, 0.3284, 0.6106], ["Ga", 0.3319, 0.6653, 0.6105], ["Ga", 0.3329, 0.1619, 0.611], ["Ga", 0.5016, 0.5006, 0.6121], ["Ga", 0.664, 0.8276, 0.6119], ["Ga", 0.5014, 0.9958, 0.6116], ["Ga", 0.6718, 0.332, 0.6154], ["Ga", 0.8304, 0.665, 0.6086], ["Ga", 0.8396, 0.1643, 0.6161], ["N", 0.1667, 0.6689, 0.5964], ["N", 0.3349, 0.9971, 0.5978], ["N", 0.167, 0.1617, 0.5962], ["N", 0.3344, 0.4965, 0.5969], ["N", 0.5008, 0.8311, 0.5965], ["N", 0.504, 0.3318, 0.5998], ["N", 0.6647, 0.6624, 0.5962], ["N", 0.8302, 0.9984, 0.5971], ["N", 0.6717, 0.1669, 0.6002], ["N", 0.8312, 0.4967, 0.5978], ["N", 0.0005, 0.829, 0.5961], ["N", 0.9995, 0.3309, 0.5977], ["Ga", 0.1672, 0.6678, 0.5545], ["Ga", 0.3333, 0.999, 0.5551], ["Ga", 0.1672, 0.1667, 0.5541], ["Ga", 0.3337, 0.4997, 0.5548], ["Ga", 0.5003, 0.8331, 0.5547], ["Ga", 0.5014, 0.3337, 0.5559], ["Ga", 0.6658, 0.6664, 0.5543], ["Ga", 0.8317, 0.0003, 0.5549], ["Ga", 0.6682, 0.1672, 0.5564], ["Ga", 0.8323, 0.4987, 0.5549], ["Ga", 0.0009, 0.8326, 0.554], ["Ga", 0.9992, 0.3319, 0.5551], ["N", 0.0, 0.5, 0.5407], ["N", 0.1667, 0.8333, 0.5407], ["N", 0.0, 0.0, 0.5407], ["N", 0.1667, 0.3333, 0.5407], ["N", 0.3333, 0.6667, 0.5407], ["N", 0.3333, 0.1667, 0.5407], ["N", 0.5, 0.5, 0.5407], ["N", 0.6667, 0.8333, 0.5407], ["N", 0.5, 0.0, 0.5407], ["N", 0.6667, 0.3333, 0.5407], ["N", 0.8333, 0.6667, 0.5407], ["N", 0.8333, 0.1667, 0.5407], ["Ga", 0.0, 0.5, 0.4981], ["Ga", 0.1667, 0.8333, 0.4981], ["Ga", 0.0, 0.0, 0.4981], ["Ga", 0.1667, 0.3333, 0.4981], ["Ga", 0.3333, 0.6667, 0.4981], ["Ga", 0.3333, 0.1667, 0.4981], ["Ga", 0.5, 0.5, 0.4981], ["Ga", 0.6667, 0.8333, 0.4981], ["Ga", 0.5, 0.0, 0.4981], ["Ga", 0.6667, 0.3333, 0.4981], ["Ga", 0.8333, 0.6667, 0.4981], ["Ga", 0.8333, 0.1667, 0.4981], ["N", 0.1667, 0.6667, 0.4841], ["N", 0.3333, 1.0, 0.4841], ["N", 0.1667, 0.1667, 0.4841], ["N", 0.3333, 0.5, 0.4841], ["N", 0.5, 0.8333, 0.4841], ["N", 0.5, 0.3333, 0.4841], ["N", 0.6667, 0.6667, 0.4841], ["N", 0.8333, 1.0, 0.4841], ["N", 0.6667, 0.1667, 0.4841], ["N", 0.8333, 0.5, 0.4841], ["N", 0.0, 0.8333, 0.4841], ["N", 1.0, 0.3333, 0.4841], ["Ga", 0.1667, 0.6667, 0.4415], ["Ga", 0.3333, 1.0, 0.4415], ["Ga", 0.1667, 0.1667, 0.4415], ["Ga", 0.3333, 0.5, 0.4415], ["Ga", 0.5, 0.8333, 0.4415], ["Ga", 0.5, 0.3333, 0.4415], ["Ga", 0.6667, 0.6667, 0.4415], ["Ga", 0.8333, 1.0, 0.4415], ["Ga", 0.6667, 0.1667, 0.4415], ["Ga", 0.8333, 0.5, 0.4415], ["Ga", 0.0, 0.8333, 0.4415], ["Ga", 1.0, 0.3333, 0.4415], ["N", 0.0, 0.5, 0.4275], ["N", 0.1667, 0.8333, 0.4275], ["N", 0.0, 0.0, 0.4275], ["N", 0.1667, 0.3333, 0.4275], ["N", 0.3333, 0.6667, 0.4275], ["N", 0.3333, 0.1667, 0.4275], ["N", 0.5, 0.5, 0.4275], ["N", 0.6667, 0.8333, 0.4275], ["N", 0.5, 0.0, 0.4275], ["N", 0.6667, 0.3333, 0.4275], ["N", 0.8333, 0.6667, 0.4275], ["N", 0.8333, 0.1667, 0.4275], ["Ga", 0.0, 0.5, 0.3849], ["Ga", 0.1667, 0.8333, 0.3849], ["Ga", 0.0, 0.0, 0.3849], ["Ga", 0.1667, 0.3333, 0.3849], ["Ga", 0.3333, 0.6667, 0.3849], ["Ga", 0.3333, 0.1667, 0.3849], ["Ga", 0.5, 0.5, 0.3849], ["Ga", 0.6667, 0.8333, 0.3849], ["Ga", 0.5, 0.0, 0.3849], ["Ga", 0.6667, 0.3333, 0.3849], ["Ga", 0.8333, 0.6667, 0.3849], ["Ga", 0.8333, 0.1667, 0.3849], ["N", 0.1667, 0.6667, 0.371], ["N", 0.3333, 1.0, 0.371], ["N", 0.1667, 0.1667, 0.371], ["N", 0.3333, 0.5, 0.371], ["N", 0.5, 0.8333, 0.371], ["N", 0.5, 0.3333, 0.371], ["N", 0.6667, 0.6667, 0.371], ["N", 0.8333, 1.0, 0.371], ["N", 0.6667, 0.1667, 0.371], ["N", 0.8333, 0.5, 0.371], ["N", 0.0, 0.8333, 0.371], ["N", 1.0, 0.3333, 0.371], ["H", 0.3333, 1.0, 0.3487], ["H", 0.1667, 0.1667, 0.3487], ["H", 0.3333, 0.5, 0.3487], ["H", 0.5, 0.8333, 0.3487], ["H", 0.6667, 0.6667, 0.3487], ["H", 0.6667, 0.1667, 0.3487], ["H", 0.8333, 0.5, 0.3487], ["H", 0.0, 0.8333, 0.3487], ["H", 1.0, 0.3333, 0.3487], ["Ga", 0.0018, 0.5041, 0.9995], ["Ga", 0.1635, 0.8312, 0.001], ["Ga", 0.0009, 0.9995, 0.9987], ["Ga", 0.1683, 0.3356, 0.9977], ["Ga", 0.3266, 0.6651, 0.9981], ["Ga", 0.3372, 0.1762, 0.9985], ["Ga", 0.5047, 0.5063, 0.0019], ["Ga", 0.6646, 0.837, 0.0023], ["Ga", 0.4916, 0.0004, 0.9995], ["Ga", 0.6692, 0.3354, 0.0032], ["Ga", 0.8339, 0.6717, 0.9995], ["Ga", 0.8328, 0.1685, 0.0007], ["N", 0.166, 0.6664, 0.0145], ["N", 0.3282, 0.0032, 0.0138], ["N", 0.1661, 0.1688, 0.0128], ["N", 0.3342, 0.503, 0.0128], ["N", 0.4932, 0.8336, 0.0132], ["N", 0.5033, 0.3387, 0.0151], ["N", 0.6692, 0.6723, 0.0152], ["N", 0.836, 0.0036, 0.0136], ["N", 0.6626, 0.1635, 0.0142], ["N", 0.8364, 0.5057, 0.0141], ["N", 0.9994, 0.8356, 0.0144], ["N", 0.0019, 0.3364, 0.0132], ["Ga", 0.1668, 0.6665, 0.0567], ["Ga", 0.3325, 0.0008, 0.0562], ["Ga", 0.1666, 0.1669, 0.0556], ["Ga", 0.3329, 0.5004, 0.056], ["Ga", 0.498, 0.833, 0.0562], ["Ga", 0.4997, 0.3335, 0.0571], ["Ga", 0.6676, 0.6672, 0.0571], ["Ga", 0.8347, 0.0008, 0.0564], ["Ga", 0.6657, 0.1653, 0.0568], ["Ga", 0.8347, 0.5019, 0.0566], ["Ga", 0.9998, 0.8339, 0.0565], ["Ga", 0.0011, 0.3341, 0.056], ["N", 0.0, 0.5, 0.0705], ["N", 0.1667, 0.8333, 0.0705], ["N", 0.0, 0.0, 0.0705], ["N", 0.1667, 0.3333, 0.0705], ["N", 0.3333, 0.6667, 0.0705], ["N", 0.3333, 0.1667, 0.0705], ["N", 0.5, 0.5, 0.0705], ["N", 0.6667, 0.8333, 0.0705], ["N", 0.5, 0.0, 0.0705], ["N", 0.6667, 0.3333, 0.0705], ["N", 0.8333, 0.6667, 0.0705], ["N", 0.8333, 0.1667, 0.0705], ["Ga", 0.0, 0.5, 0.1132], ["Ga", 0.1667, 0.8333, 0.1132], ["Ga", 0.0, 0.0, 0.1132], ["Ga", 0.1667, 0.3333, 0.1132], ["Ga", 0.3333, 0.6667, 0.1132], ["Ga", 0.3333, 0.1667, 0.1132], ["Ga", 0.5, 0.5, 0.1132], ["Ga", 0.6667, 0.8333, 0.1132], ["Ga", 0.5, 0.0, 0.1132], ["Ga", 0.6667, 0.3333, 0.1132], ["Ga", 0.8333, 0.6667, 0.1132], ["Ga", 0.8333, 0.1667, 0.1132], ["N", 0.1667, 0.6667, 0.1271], ["N", 0.3333, 1.0, 0.1271], ["N", 0.1667, 0.1667, 0.1271], ["N", 0.3333, 0.5, 0.1271], ["N", 0.5, 0.8333, 0.1271], ["N", 0.5, 0.3333, 0.1271], ["N", 0.6667, 0.6667, 0.1271], ["N", 0.8333, 1.0, 0.1271], ["N", 0.6667, 0.1667, 0.1271], ["N", 0.8333, 0.5, 0.1271], ["N", 0.0, 0.8333, 0.1271], ["N", 1.0, 0.3333, 0.1271], ["Ga", 0.1667, 0.6667, 0.1697], ["Ga", 0.3333, 1.0, 0.1697], ["Ga", 0.1667, 0.1667, 0.1697], ["Ga", 0.3333, 0.5, 0.1697], ["Ga", 0.5, 0.8333, 0.1697], ["Ga", 0.5, 0.3333, 0.1697], ["Ga", 0.6667, 0.6667, 0.1697], ["Ga", 0.8333, 1.0, 0.1697], ["Ga", 0.6667, 0.1667, 0.1697], ["Ga", 0.8333, 0.5, 0.1697], ["Ga", 0.0, 0.8333, 0.1697], ["Ga", 1.0, 0.3333, 0.1697], ["N", 0.0, 0.5, 0.1837], ["N", 0.1667, 0.8333, 0.1837], ["N", 0.0, 0.0, 0.1837], ["N", 0.1667, 0.3333, 0.1837], ["N", 0.3333, 0.6667, 0.1837], ["N", 0.3333, 0.1667, 0.1837], ["N", 0.5, 0.5, 0.1837], ["N", 0.6667, 0.8333, 0.1837], ["N", 0.5, 0.0, 0.1837], ["N", 0.6667, 0.3333, 0.1837], ["N", 0.8333, 0.6667, 0.1837], ["N", 0.8333, 0.1667, 0.1837], ["Ga", 0.0, 0.5, 0.2263], ["Ga", 0.1667, 0.8333, 0.2263], ["Ga", 0.0, 0.0, 0.2263], ["Ga", 0.1667, 0.3333, 0.2263], ["Ga", 0.3333, 0.6667, 0.2263], ["Ga", 0.3333, 0.1667, 0.2263], ["Ga", 0.5, 0.5, 0.2263], ["Ga", 0.6667, 0.8333, 0.2263], ["Ga", 0.5, 0.0, 0.2263], ["Ga", 0.6667, 0.3333, 0.2263], ["Ga", 0.8333, 0.6667, 0.2263], ["Ga", 0.8333, 0.1667, 0.2263], ["N", 0.1667, 0.6667, 0.2403], ["N", 0.3333, 1.0, 0.2403], ["N", 0.1667, 0.1667, 0.2403], ["N", 0.3333, 0.5, 0.2403], ["N", 0.5, 0.8333, 0.2403], ["N", 0.5, 0.3333, 0.2403], ["N", 0.6667, 0.6667, 0.2403], ["N", 0.8333, 1.0, 0.2403], ["N", 0.6667, 0.1667, 0.2403], ["N", 0.8333, 0.5, 0.2403], ["N", 0.0, 0.8333, 0.2403], ["N", 1.0, 0.3333, 0.2403], ["H", 0.3333, 1.0, 0.2625], ["H", 0.1667, 0.1667, 0.2625], ["H", 0.3333, 0.5, 0.2625], ["H", 0.5, 0.8333, 0.2625], ["H", 0.6667, 0.6667, 0.2625], ["H", 0.6667, 0.1667, 0.2625], ["H", 0.8333, 0.5, 0.2625], ["H", 0.0, 0.8333, 0.2625], ["H", 1.0, 0.3333, 0.2625], ["N", 0.1532, 0.834, 0.6557], ["Sc", 0.1455, 0.6339, 0.8689], ["Sc", 0.3, 0.9714, 0.8811], ["Al", 0.209, 0.0092, 0.6736], ["Sc", 0.6421, 0.1432, 0.8902], ["O", 0.4379, 0.6643, 0.755], ["O", 0.4234, 0.2015, 0.7513], ["O", 0.9019, 0.4012, 0.8069], ["Sc", 0.73, 0.4346, 0.7645], ["O", 0.9086, 0.5948, 0.6958], ["O", 0.7774, 0.8068, 0.915], ["O", 0.2878, 0.3562, 0.742], ["Al", 0.5973, 0.6178, 0.8454], ["O", 0.7261, 0.5784, 0.8586], ["Sc", 0.5164, 0.1352, 0.7196], ["O", 0.202, 0.5918, 0.83], ["O", 0.9771, 0.9761, 0.6479], ["Sc", 0.6568, 0.9714, 0.6743], ["Sc", 0.6847, 0.4631, 0.6881], ["O", 0.0649, 0.2865, 0.8489], ["O", 0.7945, 0.1625, 0.8611], ["O", 0.3049, 0.3341, 0.9054], ["O", 0.14, 0.5045, 0.9051], ["O", 0.8324, 0.7043, 0.9597], ["O", 0.8277, 0.0152, 0.8161], ["Sc", 0.3376, 0.3324, 0.6729], ["N", 0.859, 0.1557, 0.6589], ["Al", 0.5246, 0.8363, 0.7362], ["O", 0.9907, 0.493, 0.9585], ["O", 0.1987, 0.6992, 0.7195], ["O", 0.704, 0.3487, 0.6575], ["Al", 0.5389, 0.1563, 0.8291], ["O", 0.6848, 0.3419, 0.9624], ["N", 0.3722, 0.2089, 0.9581], ["N", 0.4992, 0.8008, 0.6979], ["O", 0.3191, 0.1537, 0.6513], ["O", 0.2971, 0.1404, 0.8638], ["O", 0.6732, 0.1143, 0.7042], ["Al", 0.9736, 0.7295, 0.7738], ["Al", 0.3572, 0.0548, 0.9402], ["N", 0.6607, 0.8014, 0.6526], ["Al", 0.5494, 0.9652, 0.7819], ["N", 0.6652, 0.9006, 0.7655], ["O", 0.8103, 0.5936, 0.7946], ["Al", 0.6345, 0.8002, 0.8954], ["O", 0.5001, 0.9762, 0.6518], ["Sc", 0.1698, 0.1744, 0.9321], ["N", 0.5986, 0.7696, 0.8579], ["Sc", 0.6515, 0.6907, 0.7694], ["O", 0.4974, 0.0194, 0.8575], ["Al", 0.1667, 0.2871, 0.7723], ["Sc", 0.6403, 0.9521, 0.8415], ["O", 0.712, 0.3514, 0.7211], ["Al", 0.9908, 0.6665, 0.6626], ["O", 0.9893, 0.1582, 0.9118], ["Al", 0.4432, 0.3581, 0.7362], ["O", 0.5467, 0.5203, 0.9617], ["O", 0.3604, 0.0334, 0.8085], ["Sc", 0.0121, 0.9803, 0.7316], ["Al", 0.1326, 0.6561, 0.9363], ["O", 0.5031, 0.6679, 0.9198], ["O", 0.1154, 0.7222, 0.7952], ["Sc", 0.2297, 0.2592, 0.8456], ["O", 0.4791, 0.3264, 0.7007], ["Al", 0.0775, 0.5344, 0.7993], ["Sc", 0.2987, 0.4925, 0.9271], ["Al", 0.3829, 0.1776, 0.7883], ["O", 0.8729, 0.8278, 0.7696], ["Al", 0.0202, 0.137, 0.6658], ["O", 0.204, 0.8241, 0.8515], ["O", 0.1091, 0.8694, 0.7482], ["Sc", 0.4712, 0.3115, 0.8832], ["Al", 0.4777, 0.6603, 0.6703], ["O", 0.6438, 0.1028, 0.8077], ["Al", 0.8291, 0.8267, 0.6654], ["O", 0.9371, 0.5143, 0.863], ["O", 0.8414, 0.6786, 0.6504], ["N", 0.5385, 0.5956, 0.8062], ["O", 0.0022, 0.9875, 0.9573], ["Sc", 0.4579, 0.8325, 0.9336], ["Al", 0.2617, 0.8735, 0.7348], ["N", 0.5675, 0.3156, 0.8035], ["O", 0.6571, 0.8346, 0.9624], ["Sc", 0.2628, 0.5275, 0.7344], ["O", 0.2909, 0.6517, 0.9571], ["O", 0.8261, 0.1796, 0.9603], ["Al", 0.4699, 0.4095, 0.8111], ["O", 0.1861, 0.9836, 0.9215], ["O", 0.4431, 0.9769, 0.9597], ["N", 0.1587, 0.3073, 0.6516], ["O", 0.425, 0.8312, 0.8071], ["O", 0.8612, 0.8713, 0.702], ["O", 0.1286, 0.0997, 0.693], ["Sc", 0.8904, 0.2161, 0.8225], ["Al", 0.0147, 0.5705, 0.7207], ["Sc", 0.7766, 0.4653, 0.8302], ["O", 0.9935, 0.6811, 0.9155], ["O", 0.0299, 0.4275, 0.7068], ["N", 0.4453, 0.9498, 0.7486], ["O", 0.1268, 0.7896, 0.9618], ["Al", 0.8345, 0.3368, 0.9476], ["O", 0.3327, 0.503, 0.6936], ["Al", 0.85, 0.9819, 0.7791], ["O", 0.1906, 0.3392, 0.9578], ["Sc", 0.819, 0.5333, 0.8941], ["Sc", 0.3409, 0.8233, 0.6749], ["N", 0.1724, 0.4668, 0.777], ["Sc", 0.8194, 0.0111, 0.9344], ["Sc", 0.9764, 0.2988, 0.8872], ["O", 0.6167, 0.434, 0.9133], ["O", 0.461, 0.127, 0.9082], ["O", 0.6224, 0.2877, 0.859], ["N", 0.3245, 0.6575, 0.6509], ["Al", 0.2708, 0.8455, 0.8158], ["O", 0.2811, 0.7876, 0.9095], ["O", 0.3137, 0.9851, 0.7019], ["Sc", 0.3646, 0.6228, 0.7994], ["O", 0.6039, 0.5067, 0.7471], ["O", 0.9391, 0.5718, 0.7535], ["Al", 0.5453, 0.3658, 0.9479], ["O", 0.0098, 0.5231, 0.6498], ["Sc", 0.1589, 0.478, 0.6689], ["Al", 0.6695, 0.6928, 0.9446], ["N", 0.2869, 0.2702, 0.8011], ["Sc", 0.8233, 0.2894, 0.6866], ["N", 0.0104, 0.1205, 0.7623], ["O", 0.4404, 0.4257, 0.8504], ["N", 0.6411, 0.9644, 0.909], ["O", 0.5015, 0.5056, 0.6537], ["Al", 0.0098, 0.8268, 0.9403], ["O", 0.8176, 0.328, 0.9097]]}, "definitions": "The barrier for holes is the channel's valence edge less the insulator's, and that for electrons is the insulator's conduction edge less the channel's. By our own rule, the glass's valence edge passes over one filled level for every 20 anions, which in oxides usually puts it 0.2 to 0.7 eV under the highest, and with nitrogen can put it further. Its conduction edge passes over up to as many empty levels that are spread over fewer than ten atoms.", "run_times": ["r²SCAN and HSE06 on the channel's crystal (4 atoms): 11 s on 16 vCPUs (Intel Xeon).", "melt, quench and vibrations of the glass with PET-MAD, 6 runs (118 atoms): 1,931 to 2,620 s each on 4 vCPUs (AMD EPYC).", "r²SCAN relaxation of the glass in the DFT code, 6 runs (118 atoms): 122 to 388 s each on 16 vCPUs (AMD EPYC).", "levels of the glass in the DFT code, once with HSE06 and twice with dielectric-dependent PBE0, 6 runs (118 atoms): 204 to 395 s each on 16 vCPUs (AMD EPYC, Intel Xeon).", "melt and quench of the insulator on the channel with PET-MAD, 10 runs (299 atoms): 754 to 1,615 s each on 16 vCPUs (AMD EPYC, Intel Xeon).", "r²SCAN relaxation of the stack in the DFT code, 10 runs (389 atoms): 342 to 970 s each on 16 vCPUs (Intel Xeon)."]}